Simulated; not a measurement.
{"formula": "Nb2AlC", "space_group": "P6_3/mmc", "property": "sound speeds, the Debye temperature, and rough estimates of the thermal conductivity", "method": {"name": "Christoffel's equation for sound, starting from the crystal as relaxed in MS2", "program": "VASP 6.6.1", "run_in": "MS2", "by_quantity": ["Debye temperature, longitudinal speed of sound, transverse speed of sound: MS2, from the elastic constants"], "in_general": "The elastic constants, from strained cells in the ground state's own method, give the speeds and the Debye temperature. Cahill's model gives the conductivity of a glass, and Slack's formula a rough one for the crystal, with no scattering calculated and the anharmonicity guessed from Poisson's ratio. In our test on 51 measured crystals, with r²SCAN's elastic constants, Slack's was typically off by a factor of 2.6, either way. The ground state's own program gives the stresses. Our own scripts fit the elastic constants to them, and apply the published formulas."}, "values": {"longitudinal_sound_speed_of_a_polycrystal_in_km/s": 7.35, "shear_sound_speed_of_a_polycrystal_in_km/s": 4.36, "Debye_mean_of_the_sound_speeds_in_km/s": 4.81, "highest_sound_speed_in_any_direction_in_km/s": 7.6, "lowest_sound_speed_in_any_direction_in_km/s": 3.89, "acoustic_impedance_of_a_polycrystal_in_MRayl": 47.5, "Debye_temperature_from_the_elastic_constants_in_K": 588, "least_lattice_thermal_conductivity_at_300_K_by_Cahill's_model_in_W/(m_K)": 1.21, "lattice_thermal_conductivity_at_300_K_by_Slack's_formula_in_W/(m_K)": null}, "structure": {"cell": {"a": 3.101, "c": 13.877}, "sites": [["Nb", "4f", "1/3", "2/3", 0.5894], ["Al", "2c", "1/3", "2/3", 0.25], ["C", "2a", 0, 0, 0]], "relaxed_in": "MS2", "starting_structure": "a calculated one from the Materials Project"}, "notes_on_the_results": {"notes": ["Sound, from the elastic constants by VASP's MS2: in a polycrystal 7.35 km/s lengthwise and 4.36 in shear, from a bulk modulus of 185 GPa, a shear modulus of 123 GPa and a density of 6.46 g/cm³. Its acoustic impedance is 47.5 MRayl.", "The three waves' speeds in km/s are 7.15, 4.82 and 4.24 along a; 6.93, 4.82 and 4.82 along c. Over all directions they range from 3.89 to 7.60.", "Debye temperature: 588 K, from a mean speed of 4.81 km/s, which is over the single crystal's directions and weights the slowest waves most.", "Cahill's model gives 1.21 W/(m K) at 300 K for the conductivity that its lattice would have as a glass, which is roughly the least that it could have.", "In MS2 it is a metal, whose electrons carry and scatter heat, so Slack's estimate is left out."]}, "run_times": {"this_calculation": ["The learned potential PET-OMat, finite-difference Hessian to precondition DFT's relaxation, 4 runs (8 atoms): 11 s each on 4 vCPUs (AMD EPYC), summing to 44 s.", "VASP, MS2 relaxation in a fixed cell for the elastic constants, 2 runs (8 atoms, 2,420 k-points): 4.5 min (2 steps) and 6.2 min (3 steps) on 16 vCPUs (AMD EPYC).", "VASP, MS2 relaxation in a fixed cell for the elastic constants, 2 runs (8 atoms, 2,420 k-points, 3 steps): 27 min each on 32 vCPUs.", "Together these used 32 vCPU-hours."]}}